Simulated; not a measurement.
{"material": "amorphous Si₄₃C₃₆H₂₁ at 2.448 g/cm³", "family": "covalent amorphous films", "design": {"base": "Si", "second": "C", "second_percent": 36, "third": "H", "third_percent": 21, "fourth": null, "fourth_percent": 0, "packing": 102}, "nominal_atomic_percent": {"C": 36.0, "H": 21.0, "Si": 43.0}, "method": "One cell of this glass, which learned potentials quenched from the melt and DFT then relaxed. One cell's values scatter about the glass's. Springs hindered gas molecules from forming while it was hot, and where there is Si they also hinder any O from bonding to C or H. The density is an input. So fast a quench leaves far more dangling bonds than a real film has, and the composition may really crystallise or unmix. VASP then calculated the cells in r²SCAN+rVV10 at one k-point, without spin. A cell counts as relaxed if no force is over 0.15 eV/Å. A learned potential proposes how the ions follow a strain or a field, and directions in which it slides are pinned. That can leave one cell's modulus a fifth too high. The moduli are Voigt's averages, an upper bound. Neighbours are counted within 0.4 Å of the sum of their covalent radii but not across four-membered rings, and their means are over the atoms other than hydrogen. The mean bond length averages each kind of bond's median, and leaves out bonds to hydrogen. The formation energy is from the elements' crystals and molecules, whose runs had their own cutoff and k-meshes, with no correction. The electrons' responses are plain r²SCAN's. The spectrum is of independent electrons on a finer mesh, with the empty bands raised by HSE06's shift. The index is at 633 nm, from ε∞ in a finite field, with that spectrum's dispersion. A defect's absorption can pull a cell's index below √ε∞.", "check_against_measurements": {"summary": "Against measurements on deposited films, at their measured densities, this method's mean error, and its root-mean-square error in a change, were: Young's modulus 15% high and 31% (9 cases, and 4 with no value); index 31% high and 76% (10 cases, and 7 with no value); dielectric constant κ 4% low and 23% (13 cases, and 1 with no value). Over amorphous materials of all sorts, they were 1% high and 2% for 50 bond lengths, and 1% high and 13% for 53 coordination numbers. The index did no better than predicting no change. No formation energy or thermal conductivity was compared.", "properties": {"Young's modulus": {"bar": "missed, with an error in a change of 31%, against a bar of 22% and 143% for predicting no change", "least_change_taken_as_resolved": "37%"}, "dielectric constant κ": {"bar": "missed, with an error in a change of 23%, against a bar of 15% and 40% for predicting no change", "least_change_taken_as_resolved": "27%"}, "mean bond length": {"bar": "missed, with an error in a change of 2.7% among films, against a bar of 2% and 22% for predicting no change", "least_change_taken_as_resolved": "4%"}, "mean coordination number": {"bar": "missed, with an error in a change of 13% (15% among films), against a bar of 10% and 69% for predicting no change", "least_change_taken_as_resolved": "17%"}}, "failed": {"refractive index": "an error in a change of 76%, against a bar of 3.5% and 18% for predicting no change"}}, "atoms_in_the_cell": {"C": 41, "H": 24, "Si": 49}, "density_g_per_cm3": 2.448, "youngs_modulus_gpa": 172.631, "mean_coordination": 3.9, "mean_bond_length_angstrom": 1.904, "formation_energy_ev_per_atom": 0.114, "pressure_gpa": -0.693, "bulk_modulus_gpa": 102.524, "shear_modulus_gpa": 70.787, "failures": [], "structure_from_the_learned_potential": {"cubic_cell_side_angstrom": 10.869, "positions_angstrom": {"C": [[0.662, 4.724, 4.259], [2.375, 3.205, 6.502], [7.316, 9.294, 8.368], [8.102, 1.319, 4.126], [6.246, 6.93, 9.692], [4.417, 7.654, 1.176], [5.753, 7.257, 6.455], [10.276, 6.597, 2.409], [5.746, 0.317, 3.501], [10.854, 4.796, 0.126], [3.515, 3.431, 3.71], [7.083, 1.855, 0.959], [6.402, 3.325, 3.044], [7.205, 4.933, 7.297], [5.252, 5.913, 2.917], [4.305, 1.464, 1.193], [1.512, 2.58, 1.983], [4.475, 9.977, 9.629], [2.164, 3.808, 9.606], [2.33, 5.232, 1.562], [3.056, 0.823, 4.315], [4.036, 1.939, 8.839], [9.105, 6.703, 8.383], [8.002, 4.034, 9.985], [9.479, 3.483, 2.38], [6.36, 9.909, 0.474], [4.526, 4.792, 7.909], [6.948, 1.1, 8.702], [4.378, 8.625, 3.908], [7.457, 8.2, 2.559], [5.389, 2.319, 5.996], [4.899, 10.32, 6.648], [7.448, 9.224, 5.309], [5.024, 4.426, 0.201], [3.239, 5.953, 5.257], [9.854, 8.374, 4.684], [7.763, 5.518, 1.287], [9.425, 0.18, 6.689], [0.15, 1.854, 4.639], [8.051, 5.841, 4.286], [8.81, 8.243, 0.051]], "H": [[8.835, 10.477, 1.653], [0.667, 9.001, 2.684], [0.626, 7.885, 7.506], [3.77, 8.062, 8.092], [2.001, 5.713, 7.625], [1.209, 1.443, 8.364], [0.357, 9.775, 0.222], [2.19, 7.538, 2.521], [3.099, 8.385, 6.155], [1.091, 7.413, 0.419], [5.58, 4.834, 5.333], [9.659, 10.182, 9.285], [2.27, 0.555, 10.486], [1.518, 0.346, 6.461], [2.312, 9.924, 7.879], [0.789, 6.576, 6.171], [9.153, 1.656, 10.031], [0.888, 10.032, 4.529], [10.253, 0.87, 2.186], [8.971, 6.899, 7.305], [2.756, 9.834, 1.914], [10.215, 4.33, 8.378], [8.858, 2.754, 6.174], [10.63, 3.766, 6.603]], "Si": [[8.643, 4.864, 8.449], [2.286, 2.443, 8.25], [3.735, 9.547, 7.984], [4.124, 5.763, 1.332], [6.306, 1.966, 4.343], [6.907, 5.104, 2.924], [5.84, 0.468, 1.568], [5.346, 1.193, 7.548], [0.737, 6.176, 1.153], [6.664, 5.285, 10.668], [7.743, 2.163, 10.083], [5.194, 8.502, 10.668], [9.143, 4.344, 0.669], [5.599, 7.728, 2.711], [7.354, 10.508, 4.023], [6.306, 10.401, 9.543], [8.205, 7.829, 4.212], [4.072, 3.815, 9.468], [0.032, 7.259, 8.705], [7.922, 9.409, 1.202], [5.558, 2.94, 1.303], [7.036, 5.946, 5.801], [9.832, 5.082, 3.478], [7.886, 7.787, 9.32], [4.326, 4.984, 4.156], [0.707, 5.032, 9.3], [3.004, 4.97, 6.842], [8.685, 7.073, 1.51], [9.366, 1.547, 5.474], [4.433, 10.412, 4.595], [8.367, 10.822, 8.079], [3.129, 1.834, 2.631], [0.722, 3.387, 5.562], [1.422, 6.339, 4.865], [1.546, 3.783, 0.521], [3.729, 0.757, 10.325], [9.215, 9.569, 5.741], [3.562, 2.414, 5.273], [6.344, 9.05, 6.741], [5.753, 3.927, 6.808], [1.355, 0.467, 5.007], [10.776, 2.132, 2.759], [7.98, 2.435, 2.534], [3.256, 8.518, 2.365], [5.733, 6.22, 8.038], [10.34, 8.992, 10.19], [4.113, 7.565, 5.45], [0.248, 7.87, 3.552], [1.939, 4.129, 3.021]]}}, "structure_relaxed_by_dft": {"cubic_cell_side_angstrom": 10.869, "positions_angstrom": {"C": [[0.69, 4.623, 4.226], [2.427, 3.222, 6.515], [7.36, 9.311, 8.417], [8.166, 1.332, 4.096], [6.262, 6.939, 9.705], [4.441, 7.625, 1.23], [5.3, 7.591, 6.73], [10.275, 6.469, 2.457], [5.762, 0.326, 3.491], [0.048, 4.816, 0.105], [3.571, 3.456, 3.728], [7.108, 1.804, 0.877], [6.385, 3.223, 2.926], [7.166, 5.244, 7.16], [5.352, 5.858, 2.975], [4.325, 1.434, 1.172], [1.588, 2.576, 1.94], [4.502, 9.96, 9.63], [2.282, 3.863, 9.624], [2.384, 5.242, 1.586], [3.097, 0.851, 4.311], [4.086, 1.966, 8.841], [9.162, 6.699, 8.445], [7.987, 4.053, 9.887], [9.557, 3.301, 2.166], [6.385, 9.856, 0.514], [4.606, 4.806, 7.895], [6.934, 1.105, 8.702], [4.38, 8.634, 3.945], [7.457, 8.083, 2.697], [5.463, 2.395, 5.977], [4.83, 10.464, 6.675], [7.404, 9.431, 5.476], [5.07, 4.425, 0.204], [3.179, 5.99, 5.276], [9.749, 8.379, 4.778], [7.8, 5.436, 1.271], [9.477, 0.256, 6.75], [0.195, 1.812, 4.579], [8.288, 4.974, 4.242], [8.832, 8.209, 0.154]], "H": [[8.77, 10.434, 1.838], [0.552, 8.855, 2.769], [0.575, 7.943, 7.521], [3.026, 8.416, 8.03], [2.101, 5.771, 7.707], [1.186, 1.543, 8.381], [0.337, 9.762, 0.311], [2.184, 7.568, 2.638], [2.739, 8.513, 5.945], [1.103, 7.467, 0.555], [5.444, 4.818, 5.31], [9.623, 10.245, 9.433], [2.272, 0.575, 10.465], [1.461, 0.135, 6.353], [2.398, 10.658, 8.07], [0.674, 6.344, 6.25], [9.199, 1.716, 9.938], [0.957, 10.048, 4.219], [10.441, 0.665, 2.177], [9.062, 6.989, 7.379], [2.783, 9.825, 1.897], [9.435, 3.92, 7.542], [8.89, 2.785, 6.124], [10.706, 3.658, 6.623]], "Si": [[8.623, 4.859, 8.311], [2.312, 2.5, 8.288], [3.589, 9.779, 7.996], [4.192, 5.735, 1.372], [6.341, 2.021, 4.304], [6.996, 4.941, 2.917], [5.855, 0.444, 1.555], [5.349, 1.262, 7.536], [0.758, 6.165, 1.179], [6.701, 5.283, 10.648], [7.767, 2.184, 10.017], [5.208, 8.452, 10.682], [9.199, 4.303, 0.566], [5.609, 7.673, 2.791], [7.319, 10.625, 4.173], [6.329, 10.391, 9.572], [7.986, 7.977, 4.498], [4.147, 3.835, 9.462], [0.102, 7.277, 8.767], [7.922, 9.329, 1.317], [5.573, 2.898, 1.241], [7.699, 5.955, 5.548], [9.873, 4.823, 3.376], [7.919, 7.778, 9.367], [4.314, 5.05, 4.187], [0.715, 4.986, 9.184], [3.044, 4.995, 6.884], [8.686, 6.979, 1.61], [9.42, 1.575, 5.461], [4.444, 10.433, 4.605], [8.371, 10.867, 8.108], [3.187, 1.855, 2.619], [0.776, 3.325, 5.551], [1.332, 6.236, 4.924], [1.624, 3.821, 0.487], [3.741, 0.756, 10.31], [9.226, 9.602, 5.881], [3.603, 2.435, 5.284], [6.204, 9.144, 6.855], [5.814, 4.074, 6.705], [1.378, 0.41, 4.906], [10.858, 2.013, 2.652], [8.007, 2.363, 2.445], [3.271, 8.513, 2.402], [5.724, 6.351, 7.951], [10.339, 9.002, 10.238], [3.936, 7.681, 5.543], [0.113, 7.746, 3.646], [1.982, 4.099, 3.005]]}}, "run_times": ["melt and quenches on learned NEPs in LAMMPS, and an anneal on PET-MAD-S 1.6, 6 runs (114 to 116 atoms): 2,999 to 3,363 s each on 4 vCPUs (Intel Xeon).", "r²SCAN+rVV10 relaxation in VASP, 6 runs (114 to 116 atoms): 195 to 866 s each on 16 vCPUs (AMD EPYC, Intel Xeon).", "r²SCAN response to a field in VASP, 4 runs (114 to 116 atoms): 569 to 1,275 s each on 16 vCPUs (AMD EPYC).", "r²SCAN+rVV10 force constants in VASP, 4 runs (114 to 116 atoms): 402 to 458 s each on 16 vCPUs (Intel Xeon).", "r²SCAN+rVV10 elastic constants in VASP, 6 runs (114 to 116 atoms): 591 to 911 s each on 16 vCPUs (AMD EPYC, Intel Xeon).", "HSE06 levels in VASP, 4 runs (114 to 116 atoms): 70 to 105 s each on 16 vCPUs (AMD EPYC, Intel Xeon).", "r²SCAN optical spectrum in VASP, 4 runs (114 to 116 atoms): 314 to 407 s each on 16 vCPUs (AMD EPYC)."]}